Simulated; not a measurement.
{"formula": "Y4AgInO", "space_group": "Cmcm", "property": "orbital make-up of the electronic states", "method": {"name": "r²SCAN, with Löwdin's projections of the states", "program": "our DFT code", "known_error": "In our tests on 61 crystals, our DFT code and VASP agreed within 0.05 eV on a centre and 1 point on a share nine times in ten, but another choice of orbitals often changes a share by 10 to 60% of itself, and typically moves a centre by 0.1 eV, or by 0.3 for an early metal's d and 0.7 for a metal's p."}, "notes": ["Our DFT code projects the states on free atoms' orbitals, made orthogonal by Löwdin's method, and our own script averages over energy, so counts and shares are approximate.", "A shell's centre is the mean energy of the middle 80% of its filled states, over all its element's atoms, and its marks are the means around their 10% and 90% points. Its count includes its share of the bonds, so a formally empty shell has one too.", "What a shell has below the lowest energy that is counted, as in the 2s bands of N, O and F, is left out, so its count can be short.", "Energies are from the Fermi level, and states are counted down to −12 eV, or −17 for In 5s. A shell may have gaps between its marks, so its centre is a mean and needn't be a level. Weight in a distant band can pull a mark far out, and the centre too.", "Densities of states are of both spins, and are converged to about 5%, except beside narrow peaks and in dips. Those at the Fermi level are averaged over about 0.1 eV, so beside a steep edge they take in its tail.", "The rest of the states lies in shells that aren't named, such as most elements' outer s, or in no orbital, as between the atoms. Most metals' empty p shells aren't projected on, so their neighbours' counts and shares take in part of that weight.", "The d shell of Y is wide enough to take in part of the neighbours' states, so its weight in the filled states and at the Fermi level can be too high.", "These states are calculated without spin–orbit coupling, which would split In 5p.", "The remaining notes are on the crystal's structure and ground state.", "r²SCAN puts Cu's and Ag's filled d levels too high, so such a compound's gap is typically 0.6 to 1.1 eV too narrow, and can close."], "values": {"filled_shells": {"Y 4d": {"electrons_per_atom": 1.9, "centre_eV": -1.9, "lower_mark_eV": -5.9, "upper_mark_eV": -0.3}, "Ag 4d": {"electrons_per_atom": 9.7, "centre_eV": -5.19, "lower_mark_eV": -5.4, "upper_mark_eV": -5.0}, "In 5s": {"electrons_per_atom": 1.2, "centre_eV": -5.82, "lower_mark_eV": -6.6, "upper_mark_eV": -4.1}, "In 5p": {"electrons_per_atom": 2.7, "centre_eV": -1.52, "lower_mark_eV": -2.9, "upper_mark_eV": -0.6}, "O 2p": {"electrons_per_atom": 4.9, "centre_eV": -5.91, "lower_mark_eV": -6.6, "upper_mark_eV": -5.0}}, "states_at_the_fermi_level_per_eV_per_atom": 0.19, "mean_states_per_eV_per_atom_in_ranges_from_the_fermi_level": {"−1.5 to 0 eV": 0.62, "−0.3 to 0 eV": 0.43, "0 to 0.3 eV": 0.32, "0 to 1.5 eV": 0.72}, "shares_at_the_fermi_level_percent": {"Y 4d": 75, "In 5p": 10, "Ag 4d": 1, "O 2p": 1, "the rest": 14}, "states_at_the_fermi_level_per_eV_per_atom_of_its_element": {"Y 4d": 0.25, "Ag 4d": 0.017, "In 5s": 0.004, "In 5p": 0.13, "O 2p": 0.01}}, "structure": {"cell": {"a": 6.671, "b": 15.201, "c": 6.673}, "sites": [["Y", "4c", 0, 0.065, 0.25], ["Y", "4c", 0, 0.4184, 0.25], ["Y", "8d", 0.25, 0.25, 0], ["Ag", "4c", 0, 0.8788, 0.25], ["In", "4c", 0, 0.6171, 0.25], ["O", "4c", 0, 0.2567, 0.25]], "relaxed_in": "r²SCAN", "starting_structure": "a calculated one from the Alexandria database"}, "ground_state": {"method": "r²SCAN", "program": "our DFT code", "energy_above_hull_meV_per_atom": 86, "magnetic_order": "none"}, "notes_on_the_results": {"notes": ["Within 1.5 eV of the Fermi level the density of states, per eV and atom and averaged over about 0.1 eV, is highest (1.15) at −0.55 eV. It stays above half of that from −0.83 to −0.23 eV. Within 1.5 eV of the Fermi level it is lowest (0.19) at +0.05 eV."]}, "run_times": {"this_property": ["Our DFT code, r²SCAN single point with density of states (14 atoms, 6×6×6 k-mesh, 1,210-point k-mesh for the density of states): 38 s on 16 vCPUs (AMD EPYC)."]}}